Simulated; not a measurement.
{"formula": "CuAgAl2", "space_group": "P4/mmm", "property": "orbital make-up of the electronic states", "method": {"name": "r²SCAN, with Löwdin's projections of the states", "program": "our DFT code", "known_error": "In our tests on 61 crystals, our DFT code and VASP agreed within 0.05 eV on a centre and 1 point on a share nine times in ten, but another choice of orbitals often changes a share by 10 to 60% of itself, and typically moves a centre by 0.1 eV, or by 0.3 for an early metal's d and 0.7 for a metal's p."}, "notes": ["Our DFT code projects the states on free atoms' orbitals, made orthogonal by Löwdin's method, and our own script averages over energy, so counts and shares are approximate.", "A shell's centre is the mean energy of the middle 80% of its filled states, over all its element's atoms, and its marks are the means around their 10% and 90% points. Its count includes its share of the bonds, so a formally empty shell has one too.", "Energies are from the Fermi level, and states are counted down to −12 eV, or −17 for Al 3p. A shell may have gaps between its marks, so its centre is a mean and needn't be a level. Weight in a distant band can pull a mark far out, and the centre too.", "Densities of states are of both spins, and are converged to about 5%, except beside narrow peaks and in dips. Those at the Fermi level are averaged over about 0.1 eV, so beside a steep edge they take in its tail."], "caution": "Some of these results are doubtful; see the notes after them.", "structure": {"cell": {"a": 2.81, "c": 7.5}, "sites": [["Cu", "1a", 0, 0, 0], ["Ag", "1b", 0, 0, 0.5], ["Al", "2h", 0.5, 0.5, 0.2204]], "relaxed_in": "r²SCAN", "starting_structure": "a calculated one from the Alexandria database"}, "values": {"filled_shells": {"Cu 3d": {"electrons_per_atom": 9.7, "centre_eV": -4.26, "lower_mark_eV": -5.4, "upper_mark_eV": -3.1}, "Ag 4d": {"electrons_per_atom": 9.8, "centre_eV": -5.96, "lower_mark_eV": -7.3, "upper_mark_eV": -4.6}, "Al 3p": {"electrons_per_atom": 2.5, "centre_eV": -4.4, "lower_mark_eV": -8.5, "upper_mark_eV": -0.9}}, "states_at_the_fermi_level_per_eV_per_atom": 0.33, "mean_states_per_eV_per_atom_in_ranges_from_the_fermi_level": {"−1.5 to 0 eV": 0.26, "−0.3 to 0 eV": 0.33, "0 to 0.3 eV": 0.32, "0 to 1.5 eV": 0.33}, "shares_at_the_fermi_level_percent": {"Al 3p": 41, "Cu 3d": 8, "Ag 4d": 7, "the rest": 45}, "states_at_the_fermi_level_per_eV_per_atom_of_its_element": {"Cu 3d": 0.1, "Ag 4d": 0.085, "Al 3p": 0.27}}, "ground_state": {"method": "r²SCAN", "program": "our DFT code", "energy_above_hull_meV_per_atom": 101, "magnetic_order": "none"}, "notes_on_the_results": {"notes": ["Within 1.5 eV of the Fermi level the density of states, per eV and atom and averaged over about 0.1 eV, is highest (0.35) at +1.30 eV. Within 1.5 eV of the Fermi level it is lowest (0.21) at −0.70 eV.", "The rest of the states lies in shells that aren't named, such as most elements' outer s, or in no orbital, as between the atoms. At the Fermi level it is so large that the named shells are a poor description. Most metals' empty p shells aren't projected on, so their neighbours' counts and shares take in part of that weight."]}, "run_times": {"this_property": ["Our DFT code, r²SCAN single point with density of states (4 atoms, 845 k-points, 4,761-point k-mesh for the density of states): 30 s on 4 vCPUs (Intel Xeon)."]}}